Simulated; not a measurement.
{"formula": "K2Al2Si3O10", "space_group": "Fdd2", "property": "infrared spectrum", "method": {"name": "r²SCAN, from the harmonic vibrations at Γ and the Born charges", "program": "dft", "known_error": "In our tests of r²SCAN on 200 measured infrared and Raman lines of 41 crystals, half of the frequencies were within 1.6% and nine in ten within 7%, soft ones worst, but no intensity was compared with a measurement."}, "notes": ["By symmetry, the optical modes are 25A2, seen in Raman spectra alone; and 24A1 + 25B1 + 25B2, seen in both Raman and infrared spectra.", "Only a few kinds of bond are examined in naming a mode's motion, so it may also stretch others.", "The lines are at their harmonic, transverse frequencies. Stability away from Γ wasn't calculated. Intensities are areas, averaged over directions and for a mole of the formula as it's written. A relative one has the largest as 100, and is null where symmetry forbids the line. Brackets give the direction of the field that is absorbed. Only the main shares of the kinetic energy are given.", "The remaining notes are on the crystal's structure and ground state.", "The gap in r²SCAN is typically 20 to 30% too narrow, by our tests."], "values": {"infrared_active_lines": 74, "strongest_line_cm-1": 1002, "its_intensity_km_per_mol": 1213, "total_intensity_km_per_mol": 10142, "highest_polar_longitudinal_frequency_cm-1": 1141, "lines": [{"frequency_cm-1": 37, "symmetry": "A2", "relative_intensity": null, "raman_active": true, "kinetic_energy": "K 69%, O 28%"}, {"frequency_cm-1": 41, "symmetry": "B1 (∥ a)", "relative_intensity": 5, "raman_active": true, "kinetic_energy": "K 73%, O 19%"}, {"frequency_cm-1": 44, "symmetry": "A1 (∥ c)", "relative_intensity": 3, "raman_active": true, "kinetic_energy": "K 93%"}, {"frequency_cm-1": 52, "symmetry": "B2 (∥ b)", "relative_intensity": 1, "raman_active": true, "kinetic_energy": "K 91%"}, {"frequency_cm-1": 74, "symmetry": "A2", "relative_intensity": null, "raman_active": true, "kinetic_energy": "O 58%, K 35%"}, {"frequency_cm-1": 79, "symmetry": "B1 (∥ a)", "relative_intensity": 1, "raman_active": true, "kinetic_energy": "K 78%, O 18%"}, {"frequency_cm-1": 82, "symmetry": "B2 (∥ b)", "relative_intensity": 0, "raman_active": true, "kinetic_energy": "K 65%, O 28%"}, {"frequency_cm-1": 84, "symmetry": "A1 (∥ c)", "relative_intensity": 0, "raman_active": true, "kinetic_energy": "O 77%"}, {"frequency_cm-1": 91, "symmetry": "B1 (∥ a)", "relative_intensity": 0, "raman_active": true, "kinetic_energy": "K 63%, O 30%"}, {"frequency_cm-1": 92, "symmetry": "B2 (∥ b)", "relative_intensity": 5, "raman_active": true, "kinetic_energy": "K 53%, O 37%"}, {"frequency_cm-1": 94, "symmetry": "A1 (∥ c)", "relative_intensity": 2, "raman_active": true, "kinetic_energy": "K 85%"}, {"frequency_cm-1": 96, "symmetry": "A2", "relative_intensity": null, "raman_active": true, "kinetic_energy": "K 59%, O 25%"}, {"frequency_cm-1": 106, "symmetry": "A2", "relative_intensity": null, "raman_active": true, "kinetic_energy": "K 51%, O 29%"}, {"frequency_cm-1": 118, "symmetry": "A1 (∥ c)", "relative_intensity": 6, "raman_active": true, "kinetic_energy": "K 85%"}, {"frequency_cm-1": 124, "symmetry": "A2", "relative_intensity": null, "raman_active": true, "kinetic_energy": "K 79%"}, {"frequency_cm-1": 125, "symmetry": "B2 (∥ b)", "relative_intensity": 0, "raman_active": true, "kinetic_energy": "O 70%, Si 19%"}, {"frequency_cm-1": 132, "symmetry": "A1 (∥ c)", "relative_intensity": 0, "raman_active": true, "kinetic_energy": "O 77%"}, {"frequency_cm-1": 133, "symmetry": "B1 (∥ a)", "relative_intensity": 2, "raman_active": true, "kinetic_energy": "O 55%, K 33%"}, {"frequency_cm-1": 135, "symmetry": "B2 (∥ b)", "relative_intensity": 0, "raman_active": true, "kinetic_energy": "O 59%, K 26%"}, {"frequency_cm-1": 146, "symmetry": "B2 (∥ b)", "relative_intensity": 2, "raman_active": true, "kinetic_energy": "O 49%, K 38%"}, {"frequency_cm-1": 148, "symmetry": "B1 (∥ a)", "relative_intensity": 0, "raman_active": true, "kinetic_energy": "O 61%, K 26%"}, {"frequency_cm-1": 149, "symmetry": "A2", "relative_intensity": null, "raman_active": true, "kinetic_energy": "O 78%"}, {"frequency_cm-1": 161, "symmetry": "B1 (∥ a)", "relative_intensity": 0, "raman_active": true, "kinetic_energy": "O 72%"}, {"frequency_cm-1": 182, "symmetry": "A2", "relative_intensity": null, "raman_active": true, "kinetic_energy": "O 57%, Al 28%"}, {"frequency_cm-1": 187, "symmetry": "A1 (∥ c)", "relative_intensity": 0, "raman_active": true, "kinetic_energy": "O 70%"}, {"frequency_cm-1": 201, "symmetry": "B1 (∥ a)", "relative_intensity": 0, "raman_active": true, "kinetic_energy": "O 63%, Si 32%"}, {"frequency_cm-1": 202, "symmetry": "B2 (∥ b)", "relative_intensity": 0, "raman_active": true, "kinetic_energy": "O 62%, Al 20%, Si 17%"}, {"frequency_cm-1": 209, "symmetry": "A1 (∥ c)", "relative_intensity": 0, "raman_active": true, "kinetic_energy": "O 65%, Al 19%, Si 15%"}, {"frequency_cm-1": 240, "symmetry": "B2 (∥ b)", "relative_intensity": 2, "raman_active": true, "kinetic_energy": "O 73%, Al 21%"}, {"frequency_cm-1": 253, "symmetry": "A2", "relative_intensity": null, "raman_active": true, "kinetic_energy": "O 88%"}, {"frequency_cm-1": 256, "symmetry": "B1 (∥ a)", "relative_intensity": 1, "raman_active": true, "kinetic_energy": "O 75%, Si 15%"}, {"frequency_cm-1": 267, "symmetry": "B1 (∥ a)", "relative_intensity": 0, "raman_active": true, "kinetic_energy": "O 68%, Si 17%"}, {"frequency_cm-1": 273, "symmetry": "A1 (∥ c)", "relative_intensity": 0, "raman_active": true, "kinetic_energy": "O 72%"}, {"frequency_cm-1": 276, "symmetry": "B2 (∥ b)", "relative_intensity": 5, "raman_active": true, "kinetic_energy": "O 68%, Si 24%"}, {"frequency_cm-1": 295, "symmetry": "A2", "relative_intensity": null, "raman_active": true, "kinetic_energy": "O 68%, Si 20%"}, {"frequency_cm-1": 298, "symmetry": "B1 (∥ a)", "relative_intensity": 0, "raman_active": true, "kinetic_energy": "O 74%"}, {"frequency_cm-1": 298, "symmetry": "B2 (∥ b)", "relative_intensity": 4, "raman_active": true, "kinetic_energy": "O 81%"}, {"frequency_cm-1": 299, "symmetry": "A1 (∥ c)", "relative_intensity": 0, "raman_active": true, "kinetic_energy": "O 86%"}, {"frequency_cm-1": 320, "symmetry": "A2", "relative_intensity": null, "raman_active": true, "kinetic_energy": "O 60%, Al 25%"}, {"frequency_cm-1": 326, "symmetry": "B2 (∥ b)", "relative_intensity": 7, "raman_active": true, "kinetic_energy": "O 67%, Al 24%"}, {"frequency_cm-1": 332, "symmetry": "B1 (∥ a)", "relative_intensity": 0, "raman_active": true, "kinetic_energy": "O 70%, Al 19%"}, {"frequency_cm-1": 337, "symmetry": "A2", "relative_intensity": null, "raman_active": true, "kinetic_energy": "O 82%"}, {"frequency_cm-1": 340, "symmetry": "B2 (∥ b)", "relative_intensity": 0, "raman_active": true, "kinetic_energy": "O 83%"}, {"frequency_cm-1": 354, "symmetry": "A1 (∥ c)", "relative_intensity": 2, "raman_active": true, "kinetic_energy": "O 81%, Al 15%"}, {"frequency_cm-1": 370, "symmetry": "A1 (∥ c)", "relative_intensity": 8, "raman_active": true, "kinetic_energy": "O 71%, Si 21%"}, {"frequency_cm-1": 373, "symmetry": "B1 (∥ a)", "relative_intensity": 13, "raman_active": true, "kinetic_energy": "O 48%, Al 39%"}, {"frequency_cm-1": 375, "symmetry": "A2", "relative_intensity": null, "raman_active": true, "kinetic_energy": "O 80%"}, {"frequency_cm-1": 396, "symmetry": "B1 (∥ a)", "relative_intensity": 0, "raman_active": true, "kinetic_energy": "O 89%"}, {"frequency_cm-1": 409, "symmetry": "A2", "relative_intensity": null, "raman_active": true, "kinetic_energy": "O 60%, Si 23%, Al 17%"}, {"frequency_cm-1": 410, "symmetry": "B2 (∥ b)", "relative_intensity": 10, "raman_active": true, "kinetic_energy": "O 55%, Si 33%"}, {"frequency_cm-1": 412, "symmetry": "A1 (∥ c)", "relative_intensity": 34, "raman_active": true, "kinetic_energy": "O 70%, Si 22%"}, {"frequency_cm-1": 422, "symmetry": "B2 (∥ b)", "relative_intensity": 2, "raman_active": true, "kinetic_energy": "O 83%"}, {"frequency_cm-1": 425, "symmetry": "A2", "relative_intensity": null, "raman_active": true, "kinetic_energy": "O 57%, Al 22%, Si 21%"}, {"frequency_cm-1": 435, "symmetry": "B1 (∥ a)", "relative_intensity": 0, "raman_active": true, "kinetic_energy": "O 59%, Si 22%, Al 19%"}, {"frequency_cm-1": 447, "symmetry": "B1 (∥ a)", "relative_intensity": 3, "raman_active": true, "kinetic_energy": "O 79%, Si 19%"}, {"frequency_cm-1": 455, "symmetry": "A1 (∥ c)", "relative_intensity": 0, "raman_active": true, "kinetic_energy": "O 58%, Al 28%"}, {"frequency_cm-1": 461, "symmetry": "B2 (∥ b)", "relative_intensity": 0, "raman_active": true, "kinetic_energy": "O 64%, Si 34%"}, {"frequency_cm-1": 490, "symmetry": "A2", "relative_intensity": null, "raman_active": true, "kinetic_energy": "O 86%"}, {"frequency_cm-1": 493, "symmetry": "A1 (∥ c)", "relative_intensity": 12, "raman_active": true, "kinetic_energy": "O 87%"}, {"frequency_cm-1": 536, "symmetry": "A1 (∥ c)", "relative_intensity": 0, "raman_active": true, "kinetic_energy": "O 95%"}, {"frequency_cm-1": 537, "symmetry": "A2", "relative_intensity": null, "raman_active": true, "kinetic_energy": "O 94%"}, {"frequency_cm-1": 570, "symmetry": "B1 (∥ a)", "relative_intensity": 14, "raman_active": true, "kinetic_energy": "O 66%, Si 21%"}, {"frequency_cm-1": 606, "symmetry": "A1 (∥ c)", "relative_intensity": 3, "raman_active": true, "kinetic_energy": "Al 45%, O 40%, Si 15%"}, {"frequency_cm-1": 606, "symmetry": "A2", "relative_intensity": null, "raman_active": true, "kinetic_energy": "O 53%, Al 26%, Si 21%"}, {"frequency_cm-1": 610, "symmetry": "B2 (∥ b)", "relative_intensity": 4, "raman_active": true, "kinetic_energy": "O 63%, Al 24%"}, {"frequency_cm-1": 615, "symmetry": "B1 (∥ a)", "relative_intensity": 48, "raman_active": true, "kinetic_energy": "O 45%, Al 32%, Si 22%"}, {"frequency_cm-1": 644, "symmetry": "B2 (∥ b)", "relative_intensity": 28, "raman_active": true, "kinetic_energy": "O 55%, Si 30%, Al 15%"}, {"frequency_cm-1": 647, "symmetry": "A2", "relative_intensity": null, "raman_active": true, "kinetic_energy": "O 46%, Al 34%, Si 20%"}, {"frequency_cm-1": 666, "symmetry": "A1 (∥ c)", "relative_intensity": 5, "raman_active": true, "kinetic_energy": "Si 48%, O 36%, Al 16%"}, {"frequency_cm-1": 677, "symmetry": "B2 (∥ b)", "relative_intensity": 17, "raman_active": true, "kinetic_energy": "Al 49%, O 35%, Si 15%"}, {"frequency_cm-1": 684, "symmetry": "A1 (∥ c)", "relative_intensity": 27, "raman_active": true, "kinetic_energy": "O 37%, Al 37%, Si 26%"}, {"frequency_cm-1": 715, "symmetry": "B1 (∥ a)", "relative_intensity": 0, "raman_active": true, "kinetic_energy": "O 35%, Al 34%, Si 31%"}, {"frequency_cm-1": 723, "symmetry": "B1 (∥ a)", "relative_intensity": 0, "raman_active": true, "kinetic_energy": "O 41%, Al 35%, Si 24%"}, {"frequency_cm-1": 733, "symmetry": "A2", "relative_intensity": null, "raman_active": true, "kinetic_energy": "Si 42%, Al 36%, O 22%"}, {"frequency_cm-1": 740, "symmetry": "B2 (∥ b)", "relative_intensity": 16, "raman_active": true, "kinetic_energy": "O 38%, Al 35%, Si 27%"}, {"frequency_cm-1": 742, "symmetry": "A1 (∥ c)", "relative_intensity": 7, "raman_active": true, "kinetic_energy": "O 41%, Al 37%, Si 22%"}, {"frequency_cm-1": 756, "symmetry": "B2 (∥ b)", "relative_intensity": 5, "raman_active": true, "kinetic_energy": "Si 61%, O 27%"}, {"frequency_cm-1": 760, "symmetry": "A2", "relative_intensity": null, "raman_active": true, "kinetic_energy": "O 47%, Al 32%, Si 21%"}, {"frequency_cm-1": 772, "symmetry": "B1 (∥ a)", "relative_intensity": 1, "raman_active": true, "kinetic_energy": "Si 53%, O 35%"}, {"frequency_cm-1": 927, "symmetry": "B1 (∥ a)", "relative_intensity": 68, "raman_active": true, "kinetic_energy": "O 72%, Si 26%", "motion": "stretches Si–O"}, {"frequency_cm-1": 931, "symmetry": "A1 (∥ c)", "relative_intensity": 23, "raman_active": true, "kinetic_energy": "O 73%, Si 24%", "motion": "stretches Si–O"}, {"frequency_cm-1": 941, "symmetry": "B2 (∥ b)", "relative_intensity": 33, "raman_active": true, "kinetic_energy": "O 71%, Si 25%", "motion": "stretches Si–O"}, {"frequency_cm-1": 953, "symmetry": "A2", "relative_intensity": null, "raman_active": true, "kinetic_energy": "O 78%", "motion": "stretches Si–O"}, {"frequency_cm-1": 974, "symmetry": "A1 (∥ c)", "relative_intensity": 58, "raman_active": true, "kinetic_energy": "O 67%, Si 31%", "motion": "stretches Si–O"}, {"frequency_cm-1": 978, "symmetry": "B2 (∥ b)", "relative_intensity": 52, "raman_active": true, "kinetic_energy": "O 68%, Si 29%", "motion": "stretches Si–O"}, {"frequency_cm-1": 991, "symmetry": "B1 (∥ a)", "relative_intensity": 18, "raman_active": true, "kinetic_energy": "O 70%, Si 29%", "motion": "stretches Si–O"}, {"frequency_cm-1": 998, "symmetry": "A2", "relative_intensity": null, "raman_active": true, "kinetic_energy": "O 64%, Si 34%", "motion": "stretches Si–O"}, {"frequency_cm-1": 1002, "symmetry": "A1 (∥ c)", "relative_intensity": 100, "raman_active": true, "kinetic_energy": "O 71%, Si 27%", "motion": "stretches Si–O"}, {"frequency_cm-1": 1015, "symmetry": "A2", "relative_intensity": null, "raman_active": true, "kinetic_energy": "O 67%, Si 32%", "motion": "stretches Si–O"}, {"frequency_cm-1": 1022, "symmetry": "B1 (∥ a)", "relative_intensity": 5, "raman_active": true, "kinetic_energy": "O 68%, Si 30%", "motion": "stretches Si–O"}, {"frequency_cm-1": 1024, "symmetry": "B2 (∥ b)", "relative_intensity": 0, "raman_active": true, "kinetic_energy": "O 69%, Si 30%", "motion": "stretches Si–O"}, {"frequency_cm-1": 1040, "symmetry": "B2 (∥ b)", "relative_intensity": 30, "raman_active": true, "kinetic_energy": "O 76%, Si 22%", "motion": "stretches Si–O"}, {"frequency_cm-1": 1045, "symmetry": "A1 (∥ c)", "relative_intensity": 0, "raman_active": true, "kinetic_energy": "O 76%, Si 23%", "motion": "stretches Si–O"}, {"frequency_cm-1": 1046, "symmetry": "B1 (∥ a)", "relative_intensity": 78, "raman_active": true, "kinetic_energy": "O 82%, Si 15%", "motion": "stretches Si–O"}, {"frequency_cm-1": 1063, "symmetry": "A2", "relative_intensity": null, "raman_active": true, "kinetic_energy": "O 85%", "motion": "stretches Si–O"}, {"frequency_cm-1": 1065, "symmetry": "A1 (∥ c)", "relative_intensity": 13, "raman_active": true, "kinetic_energy": "O 86%", "motion": "stretches Si–O"}, {"frequency_cm-1": 1085, "symmetry": "A2", "relative_intensity": null, "raman_active": true, "kinetic_energy": "O 73%, Si 25%", "motion": "stretches Si–O"}, {"frequency_cm-1": 1097, "symmetry": "B2 (∥ b)", "relative_intensity": 43, "raman_active": true, "kinetic_energy": "O 72%, Si 25%", "motion": "stretches Si–O"}, {"frequency_cm-1": 1111, "symmetry": "B1 (∥ a)", "relative_intensity": 1, "raman_active": true, "kinetic_energy": "O 64%, Si 36%", "motion": "stretches Si–O"}]}, "structure": {"cell": {"a": 16.891, "b": 18.171, "c": 6.496}, "sites": [["K", "16b", 0.0504, 0.1836, 0], ["Al", "16b", 0.035, 0.0977, 0.4847], ["Si", "8a", 0, 0, 0.8671], ["Si", "16b", 0.1063, 0.4716, 0.7427], ["O", "16b", 0.0422, 0.0637, 0.7353], ["O", "16b", 0.0524, 0.1936, 0.476], ["O", "16b", 0.0613, 0.4193, 0.9046], ["O", "16b", 0.0671, 0.4613, 0.5121], ["O", "16b", 0.1015, 0.057, 0.3095]], "relaxed_in": "r²SCAN", "starting_structure": "a calculated one from the Materials Project"}, "ground_state": {"method": "r²SCAN", "program": "dft", "energy_above_hull_meV_per_atom": 23, "magnetic_order": "none"}, "notes_on_the_results": {"notes": ["The Born charges, as means over directions and each element's atoms, are 1.20 for K, 2.59 for Al, 2.98 for Si and −1.65 for O. A line's dipole needn't follow from the mean Born charges, since their principal values run from −2.76 to −0.99 for O."]}, "run_times": {"this_property": ["r²SCAN DFPT Γ-point phonons, permittivity and Born charges with their ground state (34 atoms, 24 k-points, further k-points of its own for the field's response): 94 s on 16 vCPUs (AMD EPYC)."]}}